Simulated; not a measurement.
{"formula": "LaFeAsO", "space_group": "P4/nmm", "property": "band gap and magnetic moments under pressure", "method": {"name": "r²SCAN, from cells of slightly less and more volume with the shape and atoms relaxed, at 0 K", "program": "dft", "known_error": "In our tests of r²SCAN on nine mostly stiff crystals without moments, the gap's dE/d ln V was on average 1.0 eV from the measured one and its dE/dP 7 meV per GPa, though a soft crystal's error per GPa can be many times that, and those tests say nothing of a magnet's slopes."}, "notes": ["The remaining notes are on the crystal's structure and ground state.", "In square sheets of Fe in tetrahedra, r²SCAN gives moments that are too large, and often a gap. Real crystals with such sheets are mostly metals, with smaller moments or, as in FeSe and LiFeAs, no magnetic order.", "r²SCAN can choose the wrong magnetic order, or give one to a crystal that really has none."], "caution": "The crystal's structure or ground state is in some doubt; see the notes after the results.", "values": {"gap_slope_with_pressure_meV_per_GPa": -23.5, "gap_slope_with_log_volume_eV": 1.88, "least_direct_gap_slope_with_log_volume_eV": 2.01, "log_moment_slope_with_log_volume": 0.51, "hydrostatic_bulk_modulus_GPa": 80.1}, "measured": ["The measured bulk modulus is 100 GPa, at room temperature, by x-ray diffraction under pressure, on a powder (Kobayashi et al., Scientific Reports, 2016).", "A bulk modulus that is fitted to volumes under pressure depends on how fast the fit lets it rise with pressure, and can be off by several per cent. At room temperature it also tends to lie below its value at 0 K.", "Measured: bulk modulus 100 GPa (powder)."], "structure": {"origin_choice": 2, "cell": {"a": 4.06, "c": 8.882}, "sites": [["La", "2c", 0.25, 0.25, 0.3616], ["Fe", "2a", 0.75, 0.25, 0], ["As", "2c", 0.25, 0.25, 0.8454], ["O", "2b", 0.75, 0.25, 0.5]], "relaxed_in": "r²SCAN", "starting_structure": "a measured one from the Crystallography Open Database"}, "ground_state": {"method": "r²SCAN", "program": "dft", "energy_above_hull_meV_per_atom": 0, "band_gap_eV": 0.41, "magnetic_order": "antiferromagnetic"}, "notes_on_the_results": {"notes": ["With 2% less and more volume (steps of 0.02 in ln V), and the shape and atoms relaxed, in the same magnetic order, the pressure changes by +1.67 and −1.54 GPa, which is a bulk modulus of 80.1 GPa. Each 1% of volume changes a by 0.23% and c by 0.54%.", "The r²SCAN gap changes by −38 meV when squeezed and by +37 meV when stretched, so dE/d ln V is 1.88 eV and dE/dP is −23.5 meV per GPa.", "The least direct gap changes by −41 meV when squeezed and by +39 meV when stretched, so its dE/d ln V is 2.01 eV and its dE/dP is −25.0 meV per GPa.", "The integral of the spin density's size, which is 0.81 μB per atom, changes by −1.05% when squeezed and by +1.00% when stretched, so d ln m/d ln V is 0.51.", "The remaining notes are on the crystal's structure and ground state.", "In its magnetic order, a distortion strains the crystal by up to 1.1%, which is averaged out in the structure that is given."]}, "run_times": {"this_property": ["r²SCAN relaxation in a fixed cell, 6 runs (16 atoms, 147 k-points, spin-polarised): from 15 s (1 step) to 34 s (4 steps) on 16 vCPUs (AMD EPYC), summing to 2.1 min.", "r²SCAN single point with band energies, 3 runs (16 atoms, 147 k-points, bands at 31 k-points, spin-polarised): 15 to 18 s each on 16 vCPUs (AMD EPYC), summing to 49 s.", "Together these used 47 vCPU-minutes."]}}